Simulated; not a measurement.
{"formula": "Y2OS2", "space_group": "P2_1/c", "property": "phonon spectrum", "method": {"name": "harmonic phonons by finite displacements in r²SCAN", "program": "The DFT code for the forces and phonopy 4.13 for the interpolation, with our own scripts for the force constants and sums", "known_error": "In our tests of r²SCAN on insulators without moments, the highest optical frequency at Γ, without any longitudinal shift, was typically 1.3% from the measured one (91 crystals) and the entropy at 298 K 1.2% (62), with nine in ten within about 6 and 4%, but one soft polar mode was 30% too low."}, "notes": ["The force constants are from frozen waves at 8 distinct wavevectors, on a superlattice that is at least 13 Å across.", "The LO–TO splitting is from Born charges and ε∞ found by perturbation theory with r²SCAN.", "The sums over the modes are given whether or not the crystal survives to each temperature, and leave out anharmonicity and thermal expansion.", "An instability between the calculated wavevectors could be missed, as could a weak one to a uniform strain.", "The Debye temperature is that of a Debye spectrum with the same mean frequency, and can lie far from the usual one, which rests on the sound waves.", "The dispersion's lines are in the reciprocal axes of the conventional cell, and run from Γ up to the wave that doubles the primitive cell. A point with * is interpolated, which is least sure for the lowest branches, and can make a real mode imaginary. At ζ = 0 the longitudinal modes have their shift for that direction.", "Wavevectors q are in the reciprocal axes of the conventional cell.", "The remaining notes are on the crystal's structure and ground state.", "The gap in r²SCAN is typically 20 to 30% too narrow, by our tests."], "structure": {"cell": {"a": 8.282, "b": 6.89, "c": 6.866, "beta": 99.48}, "sites": [["Y", "4e", 0.0757, 0.1444, 0.3217], ["Y", "4e", 0.3612, 0.5541, 0.2497], ["O", "4e", 0.1166, 0.0872, 0.6494], ["S", "4e", 0.1801, 0.6335, 0.5758], ["S", "4e", 0.4241, 0.2234, 0.4694]], "relaxed_in": "r²SCAN", "starting_structure": "a measured one from the Crystallography Open Database"}, "values": {"has_imaginary_modes": false, "highest_frequency_cm-1": 518, "optical_frequencies_at_gamma_cm-1": [84, 85, 105, 105, 106, 126, 126, 129, 134, 140, 150, 151, 152, 160, 164, 173, 176, 188, 190, 191, 194, 196, 199, 202, 203, 210, 212, 218, 224, 226, 229, 239, 240, 242, 244, 247, 259, 260, 283, 283, 284, 286, 288, 303, 310, 380, 383, 385, 393, 413, 420, 420, 430, 460, 460, 474, 516], "frequencies_at_zone_boundary_cm-1": {"q = (1/2, 0, 0)": [61, 61, 62, 76, 86, 91, 104, 117, 122, 128, 131, 133, 136, 142, 143, 146, 153, 170, 171, 177, 177, 186, 186, 198, 199, 201, 206, 207, 207, 214, 218, 230, 232, 240, 243, 244, 244, 254, 260, 266, 268, 279, 279, 284, 287, 308, 312, 312, 379, 382, 385, 394, 414, 420, 420, 453, 460, 476, 498, 515], "q = (0, 0, 1/2)": [65, 65, 72, 72, 100, 100, 119, 119, 123, 123, 128, 128, 141, 141, 152, 152, 163, 163, 174, 174, 182, 182, 190, 190, 196, 196, 206, 206, 218, 218, 227, 227, 231, 231, 238, 238, 254, 254, 257, 257, 269, 269, 280, 280, 298, 298, 303, 303, 385, 385, 390, 390, 419, 419, 437, 437, 471, 471, 503, 503], "q = (1/2, 0, 1/2)": [74, 74, 78, 78, 97, 97, 106, 106, 127, 127, 134, 134, 148, 148, 155, 155, 161, 161, 167, 167, 179, 179, 187, 187, 197, 197, 202, 202, 219, 219, 228, 228, 230, 230, 250, 250, 257, 257, 262, 262, 266, 266, 269, 269, 292, 292, 309, 309, 384, 384, 392, 392, 409, 409, 444, 444, 469, 469, 503, 503], "q = (0, 1/2, 0)": [76, 76, 78, 78, 104, 104, 106, 106, 122, 122, 132, 132, 134, 134, 150, 150, 159, 159, 172, 172, 178, 178, 185, 185, 196, 196, 201, 201, 213, 213, 226, 226, 234, 234, 248, 248, 253, 253, 265, 265, 270, 270, 283, 283, 292, 292, 316, 316, 383, 383, 398, 398, 412, 412, 440, 440, 467, 467, 509, 509], "q = (1/2, 1/2, 0)": [76, 76, 84, 84, 92, 92, 114, 114, 119, 119, 133, 133, 136, 136, 152, 152, 161, 161, 172, 172, 179, 179, 189, 189, 196, 196, 203, 203, 209, 209, 222, 222, 227, 227, 246, 246, 256, 256, 266, 266, 270, 270, 280, 280, 299, 299, 316, 316, 383, 383, 396, 396, 416, 416, 441, 441, 458, 458, 509, 509], "q = (1/2, 1/2, 1/2)": [80, 80, 88, 88, 95, 95, 113, 113, 123, 123, 125, 125, 148, 148, 151, 151, 158, 158, 170, 170, 183, 183, 188, 188, 201, 201, 211, 211, 213, 213, 222, 222, 237, 237, 241, 241, 254, 254, 262, 262, 265, 265, 281, 281, 295, 295, 304, 304, 384, 384, 385, 385, 418, 418, 427, 427, 486, 486, 503, 503], "q = (0, 1/2, 1/2)": [84, 84, 89, 89, 91, 91, 116, 116, 123, 123, 126, 126, 138, 138, 143, 143, 162, 162, 171, 171, 180, 180, 188, 188, 208, 208, 212, 212, 213, 213, 228, 228, 231, 231, 238, 238, 261, 261, 266, 266, 266, 266, 278, 278, 290, 290, 305, 305, 383, 383, 386, 386, 419, 419, 427, 427, 488, 488, 501, 501]}, "dispersion_cm-1": {"(ζ, 0, 0)": {"ζ = 0": [0, 0, 0, 84, 85, 105, 105, 108, 126, 126, 129, 134, 140, 151, 152, 156, 160, 164, 173, 176, 188, 190, 191, 194, 199, 202, 202, 203, 212, 218, 224, 225, 229, 239, 239, 240, 244, 244, 259, 260, 273, 283, 283, 286, 288, 303, 310, 311, 380, 383, 385, 394, 413, 420, 420, 458, 460, 474, 499, 516], "ζ = 1/4*": [31, 36, 56, 83, 84, 90, 112, 112, 118, 128, 128, 137, 141, 144, 147, 148, 158, 173, 175, 178, 180, 186, 188, 192, 198, 201, 205, 207, 212, 215, 217, 228, 231, 240, 240, 243, 244, 250, 259, 263, 270, 281, 284, 285, 285, 307, 310, 311, 379, 384, 384, 394, 414, 420, 420, 455, 460, 475, 499, 516], "ζ = 1/2": [61, 61, 62, 76, 86, 91, 104, 117, 122, 128, 131, 133, 136, 142, 143, 146, 153, 170, 171, 177, 177, 186, 186, 198, 199, 201, 206, 207, 207, 214, 218, 230, 232, 240, 243, 244, 244, 254, 260, 266, 268, 279, 279, 284, 287, 308, 312, 312, 379, 382, 385, 394, 414, 420, 420, 453, 460, 476, 498, 515]}, "(0, ζ, 0)": {"ζ = 0": [0, 0, 0, 84, 85, 105, 105, 106, 126, 126, 129, 136, 140, 150, 151, 152, 160, 164, 173, 176, 188, 190, 191, 194, 196, 199, 202, 206, 210, 213, 218, 224, 226, 238, 240, 242, 244, 247, 259, 259, 283, 283, 284, 286, 287, 288, 310, 321, 383, 385, 393, 398, 413, 420, 430, 449, 461, 474, 492, 516], "ζ = 1/4*": [40, 43, 70, 88, 97, 104, 106, 107, 113, 123, 127, 127, 137, 146, 146, 157, 164, 166, 170, 176, 182, 183, 185, 196, 197, 199, 200, 207, 211, 216, 221, 226, 228, 236, 238, 242, 251, 251, 260, 260, 277, 279, 283, 285, 288, 293, 312, 319, 383, 384, 393, 402, 407, 422, 428, 452, 464, 465, 500, 514], "ζ = 1/2": [76, 76, 78, 78, 104, 104, 106, 106, 122, 122, 132, 132, 134, 134, 150, 150, 159, 159, 172, 172, 178, 178, 185, 185, 196, 196, 201, 201, 213, 213, 226, 226, 234, 234, 248, 248, 253, 253, 265, 265, 270, 270, 283, 283, 292, 292, 316, 316, 383, 383, 398, 398, 412, 412, 440, 440, 467, 467, 509, 509]}, "(0, 0, ζ)": {"ζ = 0": [0, 0, 0, 84, 85, 105, 105, 107, 126, 126, 129, 134, 140, 151, 152, 160, 162, 173, 176, 181, 188, 190, 191, 194, 196, 199, 202, 203, 211, 212, 218, 224, 227, 229, 239, 240, 244, 244, 259, 260, 283, 283, 283, 286, 288, 300, 303, 310, 380, 383, 385, 413, 420, 420, 423, 450, 460, 474, 487, 516], "ζ = 1/4*": [36, 40, 70, 82, 84, 104, 105, 116, 121, 124, 129, 135, 141, 147, 152, 156, 162, 164, 175, 180, 185, 186, 187, 191, 195, 200, 205, 210, 213, 217, 219, 228, 229, 231, 236, 241, 244, 250, 259, 260, 276, 278, 282, 283, 289, 301, 303, 307, 382, 384, 386, 401, 415, 429, 430, 441, 464, 477, 490, 513], "ζ = 1/2": [65, 65, 72, 72, 100, 100, 119, 119, 123, 123, 128, 128, 141, 141, 152, 152, 163, 163, 174, 174, 182, 182, 190, 190, 196, 196, 206, 206, 218, 218, 227, 227, 231, 231, 238, 238, 254, 254, 257, 257, 269, 269, 280, 280, 298, 298, 303, 303, 385, 385, 390, 390, 419, 419, 437, 437, 471, 471, 503, 503]}}, "density_of_states": {"bin_width_cm-1": 40, "percent_of_modes": [0, 4, 10, 13, 14, 15, 14, 8, 0, 6, 6, 4, 4]}, "mean_frequency_cm-1": 240, "mean_frequency_by_element_cm-1": {"Y": 164, "O": 409, "S": 231}, "debye_temperature_of_the_mean_frequency_K": 460, "widest_gap_cm-1": 58, "branch_groups": [{"branches": 48, "range_cm-1": [0, 321], "kinetic_energy_percent": {"Y": 49, "S": 48}}, {"branches": 12, "range_cm-1": [379, 518], "kinetic_energy_percent": {"O": 89}}], "zero_point_energy_meV_per_atom": 44.6, "vibrational_free_energy_meV_per_atom": {"50 K": 44, "100 K": 42, "200 K": 29, "298 K": 7, "600 K": -103, "1000 K": -306}, "vibrational_entropy_J_per_K_mol_atoms": {"50 K": 1.7, "100 K": 7.0, "200 K": 17.8, "298 K": 26.1, "600 K": 42.3, "1000 K": 54.8}, "isochoric_heat_capacity_J_per_K_mol_atoms": {"50 K": 4.1, "100 K": 11.6, "200 K": 19.2, "298 K": 22.0, "600 K": 24.1, "1000 K": 24.6}, "isochoric_specific_heat_at_298_K_J_per_g_K": 0.426, "mean_on_site_force_constant_N_per_m": {"Y": 168, "O": 165, "S": 110}, "rms_displacement_along_one_axis_at_298_K_Å": {"Y": 0.076, "O": 0.078, "S": 0.085}, "rms_displacement_along_one_axis_at_0_K_Å": {"Y": 0.038, "O": 0.054, "S": 0.051}, "rms_displacement_by_axis_at_298_K_Å": {"Y": {"a": 0.078, "b": 0.075, "c": 0.076}, "O": {"a": 0.079, "b": 0.078, "c": 0.079}, "S": {"a": 0.085, "b": 0.083, "c": 0.086}}}, "ground_state": {"method": "r²SCAN", "program": "dft", "energy_above_hull_meV_per_atom": 11, "magnetic_order": "none"}, "notes_on_the_results": {"notes": ["The optical frequencies at Γ are without the shift of the longitudinal modes, which takes none above the highest.", "The zone's boundary is listed only where a wave doubles the cell. The softest mode there has 73% of its kinetic energy on Y and 18% on S, and moves the atoms mostly along c. Y moves furthest."]}, "run_times": {"this_property": ["r²SCAN single point (20 atoms, 48 k-points): 22 s on 4 vCPUs (AMD EPYC).", "r²SCAN single point, 138 runs: from 10 s (20 atoms, 48 k-points) to 32 s (40 atoms, 24 k-points) on 16 vCPUs (AMD EPYC), summing to 45 min.", "r²SCAN DFPT permittivity and Born charges with their ground state (20 atoms, 24 k-points, further k-points of its own for the field's response): 24 s on 16 vCPUs (AMD EPYC).", "phonopy, phonon spectrum and thermal properties from given force constants (20 atoms): 4 s on 4 vCPUs (AMD EPYC).", "phonopy, phonon density of states from given force constants (20 atoms): 2 s on 4 vCPUs (AMD EPYC).", "phonopy, phonon dispersion from given force constants (20 atoms): 1 s on 4 vCPUs (AMD EPYC).", "Together these used 12 vCPU-hours."]}}